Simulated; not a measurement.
{"formula": "La2PdPt3In2", "space_group": "P3m1", "property": "relaxed structure and formation energy", "method": {"name": "r²SCAN", "program": "our DFT code", "known_error": "On alloys and other crystals with few anions or none in our tests, it missed measured formation enthalpies by 0.05 eV per atom and volumes by 1.5% on average. Its competing phases and elements may have used any of our builds. Put on one zero, their energies agreed within 0.13 meV per atom in nine of ten, but about one magnetic run in fifty ended in another state."}, "notes": ["A learned potential took the relaxation's first steps, and DFT finished it. No distortion of lower symmetry was looked for, except any that an order of spins or orbitals brings, so the crystal may be unstable against one.", "The values with spin–orbit coupling rest on a further run, with no atom moved. All the others leave it out. In our tests on six compounds, our DFT code and VASP differed by 0.01 eV per atom on average in the coupling's effect on the formation energy.", "The hull is built from a list of measured and predicted phases of these elements, in the same method. Most of those were relaxed by a learned potential and then loosely by DFT, which in a few left the potential's cell as it was.", "In our tests the cohesive energies of 22 transition metals missed by 0.4 eV per atom on average, and a compound carries its elements' errors in proportion.", "The states at the Fermi level are averaged over about 0.1 eV.", "A label such as La1 counts that element's sites, in the structure's order.", "The formation energy is relative to double hcp La, fcc Pd (ferromagnetic in r²SCAN, unlike the real metal; the moments lower that metal by about 10 meV per Pd atom), fcc Pt and tetragonal In.", "Our list of phases has no other structure of this formula, so none was compared."], "values": {"formation_energy_eV_per_atom": -0.993, "energy_above_hull_meV_per_atom": 11, "cohesive_energy_eV_per_atom": 5.22, "band_gap_eV": 0.0, "states_at_fermi_level_per_eV_per_atom": 0.47, "unenhanced_sommerfeld_coefficient_mJ_per_K2_per_mol_of_atoms": 1.11, "density_g_per_cm3": 11.28, "volume_Å3_per_atom": 22.07, "magnetic_order": "none", "formation_energy_with_spin_orbit_eV_per_atom": -0.964, "band_gap_with_spin_orbit_eV": 0.0, "states_at_fermi_level_with_spin_orbit_per_eV_per_atom": 0.48, "dimensions_of_bonding": 3, "is_polar": true, "nearest_neighbours_Å": {"Pt–In": 2.76, "Pd–In": 2.79, "La–Pt": 3.07}, "neighbours": {"La1": "7 Pt (3 at 3.11, 1 at 3.17 and 3 at 3.18 Å), 1 Pd at 3.14 Å and 6 In (3 at 3.56 and 3 at 3.57 Å)", "La2": "5 Pt (3 at 3.07 and 2 at 3.10 Å), 3 Pd at 3.15 Å and 6 In (3 at 3.55 and 3 at 3.62 Å)", "Pd": "3 In at 2.79 Å, 4 Pt (3 at 3.04 and 1 at 3.17 Å) and 4 La (1 at 3.14 and 3 at 3.15 Å)", "Pt1": "3 In at 2.80 Å, 4 La (3 at 3.07 and 1 at 3.17 Å), 3 Pt at 3.11 Å and 1 Pd at 3.17 Å", "Pt2": "3 In at 2.79 Å, 4 La (1 at 3.10 and 3 at 3.11 Å) and 4 Pt (3 at 3.11 and 1 at 3.29 Å)", "Pt3": "3 In at 2.76 Å, 3 Pd at 3.04 Å, 4 La (1 at 3.10 and 3 at 3.18 Å) and 1 Pt at 3.29 Å", "In1": "6 Pt (3 at 2.79 and 3 at 2.80 Å) and 6 La (3 at 3.55 and 3 at 3.56 Å)", "In2": "3 Pt at 2.76 Å, 3 Pd at 2.79 Å and 6 La (3 at 3.57 and 3 at 3.62 Å) [distorted icosahedron]"}, "lowest_mixture_of_other_formulas": [{"formula": "LaPtIn", "space_group": "P-62m", "share_of_atoms": 0.418, "formation_energy_eV_per_atom": -1.104, "structure_is_from": "the Materials Project"}, {"formula": "La7Pt16", "space_group": "I-42m", "share_of_atoms": 0.304, "formation_energy_eV_per_atom": -1.148, "structure_is_by_analogy": true}, {"formula": "Pd13In9", "space_group": "P-3m1", "share_of_atoms": 0.211, "formation_energy_eV_per_atom": -0.588, "structure_is_by_analogy": true}, {"formula": "La3Pt4In4", "space_group": "Immm", "share_of_atoms": 0.066, "formation_energy_eV_per_atom": -1.033, "structure_is_from": "Alexandria"}], "energy_above_that_mixture_meV_per_atom": 11}, "structure": {"cell": {"a": 4.636, "c": 9.484}, "sites": [["La", "1a", 0, 0, 0], ["La", "1b", "1/3", "2/3", 0.4933], ["Pd", "1a", 0, 0, 0.6686], ["Pt", "1a", 0, 0, 0.3342], ["Pt", "1b", "1/3", "2/3", 0.1668], ["Pt", "1b", "1/3", "2/3", 0.8198], ["In", "1c", "2/3", "1/3", 0.2479], ["In", "1c", "2/3", "1/3", 0.7506]], "relaxed_in": "r²SCAN", "before_relaxation": {"source": "a calculated one from the Open Quantum Materials Database", "space_group": "P3m1", "cell": {"a": 4.686, "c": 9.395}, "sites": [["La", "1a", 0, 0, 0], ["La", "1b", "1/3", "2/3", 0.4935], ["Pd", "1a", 0, 0, 0.6649], ["Pt", "1a", 0, 0, 0.3361], ["Pt", "1b", "1/3", "2/3", 0.1645], ["Pt", "1b", "1/3", "2/3", 0.8273], ["In", "1c", "2/3", "1/3", 0.2488], ["In", "1c", "2/3", "1/3", 0.7504]]}}, "notes_on_the_results": {"notes": ["No lower state came from starting with parallel or opposed spins."]}, "run_times": {"relaxation_and_ground_state": ["The learned potential PET-MAD, first guess at the structure, which DFT may not use (8 atoms): 11 s on 4 vCPUs (AMD EPYC).", "Our DFT code, r²SCAN single point, 8 runs (8 atoms): from 11 s (243 k-points, light settings) to 25 s (576 k-points) on 4 vCPUs (AMD EPYC), summing to 2.3 min.", "Our DFT code, r²SCAN single point, 4 runs (16 atoms, 128 k-points, spin-polarised, light settings): 12 to 38 s each on 16 vCPUs (AMD EPYC), summing to 98 s.", "Our DFT code, r²SCAN relaxation (8 atoms, 243 k-points, 5 steps): 12 s on 16 vCPUs (AMD EPYC).", "Our DFT code, r²SCAN single point with band energies (8 atoms, 375 k-points, bands at 153 k-points): 12 s on 16 vCPUs (AMD EPYC).", "Our DFT code, r²SCAN single point with density of states (8 atoms, 144 k-points, 1,152-point k-mesh for the density of states): 23 s on 4 vCPUs (AMD EPYC).", "Our DFT code, r²SCAN+SOC single point with density of states (8 atoms, 144 k-points, 1,152-point k-mesh for the density of states): 28 s on 16 vCPUs (AMD EPYC).", "Together these used 51 vCPU-minutes."]}}